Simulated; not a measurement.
{"formula": "Li2Pt", "space_group": "P6/mmm", "property": "surface energy and work function", "of": {"face": "(1 1 -2 0)", "termination": "Li2Pt, with Li2Pt at 2.08 Å beneath it as cut"}, "method": {"name": "r²SCAN on a slab", "program": "dft", "known_error": "In our r²SCAN tests, work functions were 0.2 eV too low on average and up to 0.7 (37 faces of 16 crystals), and five elements' mean surface energies within 21% of measurement; compounds' are untested."}, "notes": ["The surface stress is rough: in our test on one face of a metal, it went from 0.8 to 1.9 N/m with the mesh and the thickness.", "The cut breaks 41.7 Li–Pt (2.75 Å) and 10.4 Li–Li (2.40 Å) bonds per nm², for the two new faces together.", "The slab is bare and stoichiometric. A learned potential (PET-OMat) chose its cut and starting positions, from which r²SCAN relaxed it. A reconstruction may have been missed, and no other thickness was tried.", "The values leave out spin–orbit coupling."], "structure": {"cell": {"a": 4.165, "c": 2.66}, "sites": [["Li", "2c", "1/3", "2/3", 0], ["Pt", "1b", 0, 0, 0.5]], "relaxed_in": "r²SCAN", "starting_structure": "a measured one from the Crystallography Open Database", "slab": {"atoms": 24, "thickness_A": 16.7, "surface_cell": {"a": 2.66, "b": 7.21, "gamma": 90.0}}}, "values": {"surface_energy_J_per_m2": 0.95, "work_function_eV": 3.46, "tensile_surface_stress_averaged_over_directions_N_per_m": 0.2, "outer_atoms_move_out_from_slab_middle_A": {"Li": 0.11, "Pt": -0.2}}, "ground_state": {"method": "r²SCAN", "program": "dft", "energy_above_hull_meV_per_atom": 0, "magnetic_order": "none"}, "notes_on_the_results": {"notes": ["Another cut of this face gives 0.89 J/m²."]}, "run_times": {"this_property": ["The learned potential PET-OMat, first guess at the structure, which DFT may not use (3 atoms): 10 s on 4 vCPUs (Intel Xeon).", "The learned potential PET-OMat, screening and relaxations of candidate slabs, 3 runs (at most 112 atoms): from 29 s (1 face) to 3.1 min (11 faces) on 16 vCPUs, summing to 4.2 min.", "r²SCAN relaxation in a fixed cell (12 atoms, 126 k-points, cell with vacuum, 4 steps): 37 s on 4 vCPUs (Intel Xeon Platinum 8488C).", "r²SCAN single point, 3 runs: from 20 s (6 atoms, 2,688 k-points) to 30 s (12 atoms, 273 k-points, cell with vacuum) on 4 vCPUs, summing to 71 s.", "r²SCAN relaxation in a fixed cell, 3 runs (cell with vacuum): from 14 s (24 atoms, 70 k-points, 4 steps) to 23 s (48 atoms, 42 k-points, 3 steps) on 16 vCPUs (AMD EPYC), summing to 59 s.", "r²SCAN single point, 3 runs (cell with vacuum): from 15 s (21 atoms, 169 k-points) to 33 s (48 atoms, 84 k-points) on 16 vCPUs (AMD EPYC), summing to 69 s.", "r²SCAN single point, 2 runs (3 atoms): 15 s (5,376 k-points) and 23 s (5,239 k-points) on 4 vCPUs (AMD EPYC).", "Together these used 1.9 vCPU-hours.", "These runs were for 4 cuts of its faces together."]}}